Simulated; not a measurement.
{"formula": "PrAs", "space_group": "Fm-3m", "property": "relaxed structure and ground state", "method": {"name": "rev-vdW-DF2", "program": "VASP 6.6.1", "in_general": "The crystal is relaxed with density functional theory in VASP, a plane-wave PAW code, using rev-vdW-DF2, a nonlocal van der Waals functional, with spin. DFT starts from a learned potential's guess (PET-MAD or PET-OMat) where that lies near the starting structure, and from the starting structure too where the guess goes far. A few collinear magnetic orders are tried wherever a moment survives, and the relaxation keeps the starting symmetry unless such an order lowers it. All this is at 0 K, for perfectly ordered crystals, without zero-point energy, spin–orbit coupling or a Hubbard U. VASP gives the energies, forces and stresses, and our own optimiser moves the atoms and the cell, with the stress corrected for the finite cutoff.", "caveats": ["Holding 4f in the core can leave false steps in formation energy against La and Lu, which keep it in the valence. We haven't measured them in rev-vdW-DF2. A frozen 4f shell overstates the lanthanides' contraction. In our r²SCAN tests against measured cells, insulators' volumes were typically 2% too large with Pr or Nd and 1 to 2% too small with Dy to Tm, against 0.5% too large with Y, La or Lu.", "Our PAW files hold the 4f electrons of Pr in the core, as those of a trivalent ion, so its 4f moments and levels are left out unless a method treats that shell by name."]}, "notes": ["Pr is calculated as trivalent, with its 4f electrons held in the core, so their moment and levels are left out.", "Holding 4f in the core can leave false steps in formation energy against La and Lu, which keep it in the valence. We haven't measured them in rev-vdW-DF2. A frozen 4f shell overstates the lanthanides' contraction. In our r²SCAN tests against measured cells, insulators' volumes were typically 2% too large with Pr or Nd and 1 to 2% too small with Dy to Tm, against 0.5% too large with Y, La or Lu."], "values": {"volume_Å3_per_atom": 27.68, "density_g_per_cm3": 6.47, "formation_energy_eV_per_atom": -1.547, "band_gap_eV": 0.0, "magnetic_order_without_4f_moments": "none"}, "structure": {"cell": {"a": 6.05}, "sites": [["Pr", "4a", 0, 0, 0], ["As", "4b", 0.5, 0.5, 0.5]], "relaxed_in": "rev-vdW-DF2", "starting_structure": "a measured one from the Crystallography Open Database", "before_relaxation": {"space_group": "Fm-3m", "cell": {"a": 5.997}, "sites": [["Pr", "4a", 0, 0, 0], ["As", "4b", 0.5, 0.5, 0.5]]}}, "measured": ["Measured at an unlisted temperature: a = 5.997 Å (Wyckoff, Crystal Structures, volume 1, 1963; COD 9008698). The relaxed volume is 2.7% larger."], "notes_on_the_results": {"notes": ["Relaxed PrAs: space group Fm-3m, 2 atoms in the primitive cell, 27.68 Å³ per atom, 6.47 g/cm³", "Neighbours: Pr has 6 As at 3.03 Å [PrAs₆ octahedron]. As has 6 Pr at 3.03 Å.", "Formation energy: −1.547 eV per atom, from double hcp Pr (space group P6_3/mmc) and grey As (space group R-3m).", "Magnetism: no moments. No lower state came from starting with parallel spins. Pr's 4f moment is left out, since its 4f electrons are held in the core.", "Band gap (rev-vdW-DF2): none, so it is a metal. Its electrons could fill whole bands, but these overlap the next by at least 0.74 eV. The density of states at the Fermi level, averaged over about 0.1 eV, is 0.12 per eV per atom."]}, "run_times": {"this_calculation": ["VASP, rev-vdW-DF2 single point, 3 runs (2 atoms, light settings): from 14 s (9×9×9 k-mesh) to 24 s (9×9×9 k-mesh, spin-polarised) on 16 vCPUs (AMD EPYC), summing to 54 s.", "The learned potential PET-OMat, finite-difference Hessian to precondition DFT's relaxation, 2 runs (2 atoms): 11 to 13 s each on 4 vCPUs (AMD EPYC).", "VASP, rev-vdW-DF2 relaxation, 2 runs (2 atoms): 44 s (1,024 k-points, 2 steps) and 52 s (2,000 k-points, 3 steps) on 16 vCPUs (AMD EPYC).", "VASP, rev-vdW-DF2 single point with band energies (2 atoms, 9×9×9 k-mesh, bands at 72 k-points): 18 s on 16 vCPUs (AMD EPYC).", "Together these used 46 vCPU-minutes."]}}